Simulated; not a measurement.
{"series": "N going under NiSi₂(111)", "what_changes": "the coverage", "about": "These values are gathered from the members' own records, and the series may have further members that aren't given here. A pair of members is compared in the methods that have both. The methods disagree on it if two put it in opposite orders, each by more than any stated margin, and it's otherwise too close to tell if one is within that margin. Signs are counted likewise. A percentage is null where the mean size is within the margin. Agreement between methods doesn't show that they're right.", "quantities": [{"quantity": "the shallow state's energy over that on the face, in eV", "methods_and_checks": ["Plane-wave PAW DFT in VASP 6.6.1, with its usual datasets at 450 eV. rev-vdW-DF2 made the structures, from the proposals of the learned potential PET-MAD. RPBE, BEEF-vdW and r²SCAN+rVV10 are single points on those, with all lengths scaled to each one's own lattice. The face is an ideal one, in a small cell with no other defect, and energies are electronic unless they say otherwise. The shallow zone is the first 2 to 3 Å under the face, and the deep one the next as many. The values are for one atom going under, while any others stay on the face. Our check against measurements, mostly quoted ones, had only lone atoms in pure metals, with no halogen and only two on a lattice site. It added the interstitials' zero-point energies. For the deepest H's energy against the enthalpy of solution in the bulk, in 14 cases (H), rev-vdW-DF2 was off by a mean 0.11 eV (24% of their mean size), and by 21% in the changes between them, which met our mark. The first figure is 42% in RPBE, 52% in BEEF-vdW and 23% in r²SCAN+rVV10. For the face's state against the deepest, beside the enthalpy of segregation, in 15 cases (C, S, Si and H), rev-vdW-DF2 was off by a mean 0.29 eV (23% of their mean size), and by 56% in the changes between them, which missed our mark. The first figure is 25% in RPBE, 25% in BEEF-vdW and 30% in r²SCAN+rVV10. Those on a lattice site were off by 0.70 eV (50%) and 0.75 eV (79%), against measurements that we had marked beforehand as weak. For the barriers against measured ones, most of which are of diffusion in the bulk and were set beside the inner hop's, in 15 cases (C, H, N and O), rev-vdW-DF2 was off by a mean 0.24 eV (18% of their mean size), and by 34% in the changes between them, which missed our mark. The first figure is 17% in RPBE, 19% in BEEF-vdW and 19% in r²SCAN+rVV10."], "members": [{"member": "2.0 on each nm²", "note": "The shallow state has a whole plane of the film shifted sideways by 0.3 Å, so its energy may depend on the slab's size. The deep state has a whole plane of the film shifted sideways by 0.3 Å, so its energy may depend on the slab's size. The top before the deep state has a minimum on its inner side that lies 0.11 eV under that side's state, so the barrier from there is that much higher.", "rev-vdW-DF2": 0.38, "RPBE": 0.51, "BEEF-vdW": 0.49, "r²SCAN+rVV10": 0.59}, {"member": "5.9 on each nm²", "note": "The layer has rebuilt the face, with one of the film's atoms 1.2 Å off its clean site. The film's sites are counted from that form, and other such forms may be lower. The deep state has a whole plane of the film shifted sideways by 0.3 Å, so its energy may depend on the slab's size. The top before the shallow state has a whole plane of the film shifted sideways by 0.4 Å, so its energy may depend on the slab's size. The top before the deep state has a whole plane of the film shifted sideways by 0.5 Å, so its energy may depend on the slab's size.", "rev-vdW-DF2": -0.01, "RPBE": 0.17, "BEEF-vdW": 0.14, "r²SCAN+rVV10": 0.27}], "agreement": {"margin": 0.05, "all methods": {"on_each_member's_sign": {"agree": 1, "disagree": 0, "too_close_to_tell": 1}, "on_each_pair's_order": {"agree": 1, "disagree": 0}}, "RPBE against rev-vdW-DF2": {"on_each_member's_sign": {"agree": 1, "disagree": 0, "too_close_to_tell": 1}, "on_each_pair's_order": {"agree": 1, "disagree": 0}, "mean_difference": 0.155, "mean_absolute_difference_as_percent_of_the_mean_size": 79.5, "mean_absolute_difference_in_changes_between_members_as_percent_of_their_mean_size": 12.8}, "BEEF-vdW against rev-vdW-DF2": {"on_each_member's_sign": {"agree": 1, "disagree": 0, "too_close_to_tell": 1}, "on_each_pair's_order": {"agree": 1, "disagree": 0}, "mean_difference": 0.13, "mean_absolute_difference_as_percent_of_the_mean_size": 66.7, "mean_absolute_difference_in_changes_between_members_as_percent_of_their_mean_size": 10.3}, "r²SCAN+rVV10 against rev-vdW-DF2": {"on_each_member's_sign": {"agree": 1, "disagree": 0, "too_close_to_tell": 1}, "on_each_pair's_order": {"agree": 1, "disagree": 0}, "mean_difference": 0.245, "mean_absolute_difference_as_percent_of_the_mean_size": 125.6, "mean_absolute_difference_in_changes_between_members_as_percent_of_their_mean_size": 17.9}}}, {"quantity": "the deep state's energy over that on the face, in eV", "methods_and_checks": ["Plane-wave PAW DFT in VASP 6.6.1, with its usual datasets at 450 eV. rev-vdW-DF2 made the structures, from the proposals of the learned potential PET-MAD. RPBE, BEEF-vdW and r²SCAN+rVV10 are single points on those, with all lengths scaled to each one's own lattice. The face is an ideal one, in a small cell with no other defect, and energies are electronic unless they say otherwise. The shallow zone is the first 2 to 3 Å under the face, and the deep one the next as many. The values are for one atom going under, while any others stay on the face. Our check against measurements, mostly quoted ones, had only lone atoms in pure metals, with no halogen and only two on a lattice site. It added the interstitials' zero-point energies. For the deepest H's energy against the enthalpy of solution in the bulk, in 14 cases (H), rev-vdW-DF2 was off by a mean 0.11 eV (24% of their mean size), and by 21% in the changes between them, which met our mark. The first figure is 42% in RPBE, 52% in BEEF-vdW and 23% in r²SCAN+rVV10. For the face's state against the deepest, beside the enthalpy of segregation, in 15 cases (C, S, Si and H), rev-vdW-DF2 was off by a mean 0.29 eV (23% of their mean size), and by 56% in the changes between them, which missed our mark. The first figure is 25% in RPBE, 25% in BEEF-vdW and 30% in r²SCAN+rVV10. Those on a lattice site were off by 0.70 eV (50%) and 0.75 eV (79%), against measurements that we had marked beforehand as weak. For the barriers against measured ones, most of which are of diffusion in the bulk and were set beside the inner hop's, in 15 cases (C, H, N and O), rev-vdW-DF2 was off by a mean 0.24 eV (18% of their mean size), and by 34% in the changes between them, which missed our mark. The first figure is 17% in RPBE, 19% in BEEF-vdW and 19% in r²SCAN+rVV10."], "members": [{"member": "2.0 on each nm²", "note": "The shallow state has a whole plane of the film shifted sideways by 0.3 Å, so its energy may depend on the slab's size. The deep state has a whole plane of the film shifted sideways by 0.3 Å, so its energy may depend on the slab's size. The top before the deep state has a minimum on its inner side that lies 0.11 eV under that side's state, so the barrier from there is that much higher.", "rev-vdW-DF2": 0.65, "RPBE": 0.78, "BEEF-vdW": 0.78, "r²SCAN+rVV10": 0.87}, {"member": "5.9 on each nm²", "note": "The layer has rebuilt the face, with one of the film's atoms 1.2 Å off its clean site. The film's sites are counted from that form, and other such forms may be lower. The deep state has a whole plane of the film shifted sideways by 0.3 Å, so its energy may depend on the slab's size. The top before the shallow state has a whole plane of the film shifted sideways by 0.4 Å, so its energy may depend on the slab's size. The top before the deep state has a whole plane of the film shifted sideways by 0.5 Å, so its energy may depend on the slab's size.", "rev-vdW-DF2": 1.22, "RPBE": 1.34, "BEEF-vdW": 1.39, "r²SCAN+rVV10": 1.67}], "agreement": {"margin": 0.05, "all methods": {"on_each_member's_sign": {"agree": 2, "disagree": 0}, "on_each_pair's_order": {"agree": 1, "disagree": 0}}, "RPBE against rev-vdW-DF2": {"on_each_member's_sign": {"agree": 2, "disagree": 0}, "on_each_pair's_order": {"agree": 1, "disagree": 0}, "mean_difference": 0.125, "mean_absolute_difference_as_percent_of_the_mean_size": 13.4, "mean_absolute_difference_in_changes_between_members_as_percent_of_their_mean_size": 1.8}, "BEEF-vdW against rev-vdW-DF2": {"on_each_member's_sign": {"agree": 2, "disagree": 0}, "on_each_pair's_order": {"agree": 1, "disagree": 0}, "mean_difference": 0.15, "mean_absolute_difference_as_percent_of_the_mean_size": 16.0, "mean_absolute_difference_in_changes_between_members_as_percent_of_their_mean_size": 7.0}, "r²SCAN+rVV10 against rev-vdW-DF2": {"on_each_member's_sign": {"agree": 2, "disagree": 0}, "on_each_pair's_order": {"agree": 1, "disagree": 0}, "mean_difference": 0.335, "mean_absolute_difference_as_percent_of_the_mean_size": 35.8, "mean_absolute_difference_in_changes_between_members_as_percent_of_their_mean_size": 40.4}}}, {"quantity": "the barrier from the face to the shallow state, in eV", "methods_and_checks": ["Plane-wave PAW DFT in VASP 6.6.1, with its usual datasets at 450 eV. rev-vdW-DF2 made the structures, from the proposals of the learned potential PET-MAD. RPBE, BEEF-vdW and r²SCAN+rVV10 are single points on those, with all lengths scaled to each one's own lattice. The face is an ideal one, in a small cell with no other defect, and energies are electronic unless they say otherwise. The shallow zone is the first 2 to 3 Å under the face, and the deep one the next as many. The values are for one atom going under, while any others stay on the face. Our check against measurements, mostly quoted ones, had only lone atoms in pure metals, with no halogen and only two on a lattice site. It added the interstitials' zero-point energies. For the deepest H's energy against the enthalpy of solution in the bulk, in 14 cases (H), rev-vdW-DF2 was off by a mean 0.11 eV (24% of their mean size), and by 21% in the changes between them, which met our mark. The first figure is 42% in RPBE, 52% in BEEF-vdW and 23% in r²SCAN+rVV10. For the face's state against the deepest, beside the enthalpy of segregation, in 15 cases (C, S, Si and H), rev-vdW-DF2 was off by a mean 0.29 eV (23% of their mean size), and by 56% in the changes between them, which missed our mark. The first figure is 25% in RPBE, 25% in BEEF-vdW and 30% in r²SCAN+rVV10. Those on a lattice site were off by 0.70 eV (50%) and 0.75 eV (79%), against measurements that we had marked beforehand as weak. For the barriers against measured ones, most of which are of diffusion in the bulk and were set beside the inner hop's, in 15 cases (C, H, N and O), rev-vdW-DF2 was off by a mean 0.24 eV (18% of their mean size), and by 34% in the changes between them, which missed our mark. The first figure is 17% in RPBE, 19% in BEEF-vdW and 19% in r²SCAN+rVV10."], "members": [{"member": "2.0 on each nm²", "note": "The shallow state has a whole plane of the film shifted sideways by 0.3 Å, so its energy may depend on the slab's size. The deep state has a whole plane of the film shifted sideways by 0.3 Å, so its energy may depend on the slab's size. The top before the deep state has a minimum on its inner side that lies 0.11 eV under that side's state, so the barrier from there is that much higher.", "rev-vdW-DF2": 1.11, "RPBE": 1.27, "BEEF-vdW": 1.24, "r²SCAN+rVV10": 1.5}, {"member": "5.9 on each nm²", "note": "The layer has rebuilt the face, with one of the film's atoms 1.2 Å off its clean site. The film's sites are counted from that form, and other such forms may be lower. The deep state has a whole plane of the film shifted sideways by 0.3 Å, so its energy may depend on the slab's size. The top before the shallow state has a whole plane of the film shifted sideways by 0.4 Å, so its energy may depend on the slab's size. The top before the deep state has a whole plane of the film shifted sideways by 0.5 Å, so its energy may depend on the slab's size.", "rev-vdW-DF2": 1.41, "RPBE": 1.41, "BEEF-vdW": 1.35, "r²SCAN+rVV10": 1.55}], "agreement": {"margin": 0.05, "all methods": {"on_each_member's_sign": {"agree": 2, "disagree": 0}, "on_each_pair's_order": {"agree": 0, "disagree": 0, "too_close_to_tell": 1}}, "RPBE against rev-vdW-DF2": {"on_each_member's_sign": {"agree": 2, "disagree": 0}, "on_each_pair's_order": {"agree": 1, "disagree": 0}, "mean_difference": 0.08, "mean_absolute_difference_as_percent_of_the_mean_size": 6.3, "mean_absolute_difference_in_changes_between_members_as_percent_of_their_mean_size": 53.3}, "BEEF-vdW against rev-vdW-DF2": {"on_each_member's_sign": {"agree": 2, "disagree": 0}, "on_each_pair's_order": {"agree": 1, "disagree": 0}, "mean_difference": 0.035, "mean_absolute_difference_as_percent_of_the_mean_size": 7.5, "mean_absolute_difference_in_changes_between_members_as_percent_of_their_mean_size": 63.3}, "r²SCAN+rVV10 against rev-vdW-DF2": {"on_each_member's_sign": {"agree": 2, "disagree": 0}, "on_each_pair's_order": {"agree": 0, "disagree": 0, "too_close_to_tell": 1}, "mean_difference": 0.265, "mean_absolute_difference_as_percent_of_the_mean_size": 21.0, "mean_absolute_difference_in_changes_between_members_as_percent_of_their_mean_size": 83.3}}}, {"quantity": "the barrier from the shallow state to the deep state, in eV", "methods_and_checks": ["Plane-wave PAW DFT in VASP 6.6.1, with its usual datasets at 450 eV. rev-vdW-DF2 made the structures, from the proposals of the learned potential PET-MAD. RPBE, BEEF-vdW and r²SCAN+rVV10 are single points on those, with all lengths scaled to each one's own lattice. The face is an ideal one, in a small cell with no other defect, and energies are electronic unless they say otherwise. The shallow zone is the first 2 to 3 Å under the face, and the deep one the next as many. The values are for one atom going under, while any others stay on the face. Our check against measurements, mostly quoted ones, had only lone atoms in pure metals, with no halogen and only two on a lattice site. It added the interstitials' zero-point energies. For the deepest H's energy against the enthalpy of solution in the bulk, in 14 cases (H), rev-vdW-DF2 was off by a mean 0.11 eV (24% of their mean size), and by 21% in the changes between them, which met our mark. The first figure is 42% in RPBE, 52% in BEEF-vdW and 23% in r²SCAN+rVV10. For the face's state against the deepest, beside the enthalpy of segregation, in 15 cases (C, S, Si and H), rev-vdW-DF2 was off by a mean 0.29 eV (23% of their mean size), and by 56% in the changes between them, which missed our mark. The first figure is 25% in RPBE, 25% in BEEF-vdW and 30% in r²SCAN+rVV10. Those on a lattice site were off by 0.70 eV (50%) and 0.75 eV (79%), against measurements that we had marked beforehand as weak. For the barriers against measured ones, most of which are of diffusion in the bulk and were set beside the inner hop's, in 15 cases (C, H, N and O), rev-vdW-DF2 was off by a mean 0.24 eV (18% of their mean size), and by 34% in the changes between them, which missed our mark. The first figure is 17% in RPBE, 19% in BEEF-vdW and 19% in r²SCAN+rVV10."], "members": [{"member": "2.0 on each nm²", "note": "The shallow state has a whole plane of the film shifted sideways by 0.3 Å, so its energy may depend on the slab's size. The deep state has a whole plane of the film shifted sideways by 0.3 Å, so its energy may depend on the slab's size. The top before the deep state has a minimum on its inner side that lies 0.11 eV under that side's state, so the barrier from there is that much higher.", "rev-vdW-DF2": 0.72, "RPBE": 0.66, "BEEF-vdW": 0.69, "r²SCAN+rVV10": 0.76}, {"member": "5.9 on each nm²", "note": "The layer has rebuilt the face, with one of the film's atoms 1.2 Å off its clean site. The film's sites are counted from that form, and other such forms may be lower. The deep state has a whole plane of the film shifted sideways by 0.3 Å, so its energy may depend on the slab's size. The top before the shallow state has a whole plane of the film shifted sideways by 0.4 Å, so its energy may depend on the slab's size. The top before the deep state has a whole plane of the film shifted sideways by 0.5 Å, so its energy may depend on the slab's size.", "rev-vdW-DF2": 1.73, "RPBE": 1.57, "BEEF-vdW": 1.63, "r²SCAN+rVV10": 1.86}], "agreement": {"margin": 0.05, "all methods": {"on_each_member's_sign": {"agree": 2, "disagree": 0}, "on_each_pair's_order": {"agree": 1, "disagree": 0}}, "RPBE against rev-vdW-DF2": {"on_each_member's_sign": {"agree": 2, "disagree": 0}, "on_each_pair's_order": {"agree": 1, "disagree": 0}, "mean_difference": -0.11, "mean_absolute_difference_as_percent_of_the_mean_size": 9.0, "mean_absolute_difference_in_changes_between_members_as_percent_of_their_mean_size": 9.9}, "BEEF-vdW against rev-vdW-DF2": {"on_each_member's_sign": {"agree": 2, "disagree": 0}, "on_each_pair's_order": {"agree": 1, "disagree": 0}, "mean_difference": -0.065, "mean_absolute_difference_as_percent_of_the_mean_size": 5.3, "mean_absolute_difference_in_changes_between_members_as_percent_of_their_mean_size": 6.9}, "r²SCAN+rVV10 against rev-vdW-DF2": {"on_each_member's_sign": {"agree": 2, "disagree": 0}, "on_each_pair's_order": {"agree": 1, "disagree": 0}, "mean_difference": 0.085, "mean_absolute_difference_as_percent_of_the_mean_size": 6.9, "mean_absolute_difference_in_changes_between_members_as_percent_of_their_mean_size": 8.9}}}]}